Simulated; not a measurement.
{"formula": "Ge2Se3S", "space_group": "Cm", "property": "surface energy and band edges", "of": {"face": "(1 0 -1)", "terminations": ["Se, with S at 0.15 Å beneath it as cut", "2 Se, with 2 Ge at 1.35 Å beneath it as cut"]}, "method": {"name": "r²SCAN+rVV10 on a slab", "program": "dft"}, "notes": ["The cut breaks no bond between nearest neighbours.", "The slab's two sides differ, so its energy and stress are their means, and any pair of numbers is in the order of the terminations.", "The slab is bare and stoichiometric. A learned potential (PET-OMat) chose its cut.", "The remaining notes are on the crystal's structure and ground state.", "The gap in r²SCAN+rVV10 is typically 20 to 30% too narrow, by our tests."], "caution": "Some of these results are doubtful; see the notes after them.", "structure": {"cell": {"a": 10.997, "b": 6.062, "c": 6.196, "beta": 124.58}, "sites": [["Ge", "4b", 0, 0.2476, 0], ["Se", "2a", 0.1346, 0, 0.355], ["Se", "2a", 0.3659, 0, 0.081], ["Se", "2a", 0.6286, 0, 0.9065], ["S", "2a", 0.8751, 0, 0.6771]], "relaxed_in": "r²SCAN+rVV10", "starting_structure": "a calculated one from the Open Quantum Materials Database", "slab": {"atoms": 42, "thickness_A": 21.7, "surface_cell": {"a": 6.06, "b": 9.05, "gamma": 90.0}}}, "values": {"mean_surface_energy_J_per_m2": null, "ionisation_energy_eV": null, "electron_affinity_eV": null}, "ground_state": {"method": "r²SCAN+rVV10", "program": "dft", "energy_above_hull_meV_per_atom": 43, "magnetic_order": "none"}, "notes_on_the_results": {"notes": ["As cut, the slab has an electric field inside, from a polar cut or from charge that passes between its sides, and it wasn't relaxed. Another termination of this face needn't have one. Such a field tilts a slab's levels, and makes its energy depend on its thickness. So its figures are unreliable, and none is given as a value."], "on_the_method": {"known_error": "None applies, since it gives no value."}}, "run_times": {"this_property": ["The learned potential PET-OMat, first guess at the structure, which DFT may not use (6 atoms): 16 s on 4 vCPUs (AMD EPYC).", "The learned potential PET-OMat, screening and relaxations of candidate slabs, 5 runs (at most 128 atoms): from 44 s (1 face) to 3.4 min (13 faces) on 16 vCPUs, summing to 7.5 min.", "r²SCAN+rVV10 single point, 8 runs (cell with vacuum): from 7 s (24 atoms, 16 k-points) to 39 s (42 atoms, 12 k-points) on 16 vCPUs, summing to 2.7 min.", "r²SCAN+rVV10 single point, 8 runs: from 16 s (6 atoms, 96 k-points) to 55 s (18 atoms, 16 k-points, cell with vacuum) on 4 vCPUs (Intel Xeon), summing to 4.0 min.", "r²SCAN+rVV10 relaxation in a fixed cell, 4 runs (9 k-points, cell with vacuum): from 25 s (18 atoms, 5 steps) to 69 s (42 atoms, 5 steps) on 16 vCPUs (Intel Xeon), summing to 2.7 min.", "r²SCAN+rVV10 single point with band energies, 2 runs (cell with vacuum): 42 s (24 atoms, 16 k-points, bands at 13 k-points) and 99 s (42 atoms, 8 k-points, bands at 15 k-points) on 16 vCPUs (Intel Xeon).", "r²SCAN+rVV10 single point with band energies, 2 runs (6 atoms, bands at 1 k-point): 18 s (48 k-points) and 22 s (108 k-points) on 4 vCPUs (Intel Xeon).", "HSE06 single point with band energies (6 atoms, 108 k-points, bands at 2 k-points): 59 s on 16 vCPUs (Intel Xeon).", "HSE06 single point, 2 runs (4 k-points, cell with vacuum): 29 s (30 atoms) and 40 s (18 atoms) on 16 vCPUs.", "Together these used 5.0 vCPU-hours.", "These runs were for 5 cuts of its faces together."]}}